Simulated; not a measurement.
{"series": "Ions by the loss of CO from FeBrₙ(CO)3, in the gas", "what_changes": "the number of Br ligands, n", "about": "These values are gathered from the members' own records, and the series may have further members that aren't given here. A pair of members is compared in the methods that have both. The methods disagree on it if two put it in opposite orders, each by more than any stated margin, and it's otherwise too close to tell if one is within that margin. Signs are counted likewise. A percentage is null where the mean size is within the margin. Agreement between methods doesn't show that they're right.", "quantities": [{"quantity": "the threshold at 0 K of dissociative ionisation, in eV", "methods_and_checks": ["A threshold is the least energy that an electron has to bring for the parts at rest, with no barrier or resonance calculated, and a negative one means that the step gives out energy. Single points in PySCF, in a triple-zeta basis with diffuse functions (quadruple zeta for CCSD(T)), on ωB97X-D3(BJ) structures, with a shared spin–orbit shift and, unless the value is vertical, zero-point energy. A member may never have been made. Each ion has the lowest form that any start reached. Other isomers weren't searched for, and may lie lower. The check that follows covers only the members that are marked as within it. On 16 measured thresholds of dissociative ionisation (of halomethanes, three hydrides and three carbonyls), ωB97M-V is off by a mean of 0.25 eV (2.1%), which passes the limit of 3% that was set beforehand, as do its trends."], "members": [{"member": "e⁻ + Fe(CO)3 → Fe(CO)2⁺ + CO + 2 e⁻", "note": "ωB97M-V is 0.60 eV from CCSD(T) for this value, so the main value is unsure. CCSD(T) is unsure, since its triples move it by 1.05 eV for this value. Its own record has more doubts.", "ωB97M-V": 7.41, "PBE0-D3(BJ)": 7.91, "r²SCAN-D4": 8.82, "B2GP-PLYP-D3(BJ)": 8.17, "CCSD(T)": 8.01}, {"member": "e⁻ + FeBr(CO)3 → FeBr(CO)2⁺ + CO + 2 e⁻", "note": "The methods disagree on the spin of FeBr(CO)3: the quartet is lower in ωB97M-V, by up to 0.05 eV. The relaxed FeBr(CO)3 is taken as the doublet in every method. ωB97M-V is 0.49 eV from CCSD(T) for this value, so the main value is unsure. Its own record has more doubts.", "ωB97M-V": 8.26, "PBE0-D3(BJ)": 8.67, "r²SCAN-D4": 9.54, "B2GP-PLYP-D3(BJ)": 9.23, "CCSD(T)": 8.74}], "agreement": {"margin": 0.05, "all methods": {"on_each_member's_sign": {"agree": 2, "disagree": 0}, "on_each_pair's_order": {"agree": 1, "disagree": 0}}, "PBE0-D3(BJ) against ωB97M-V": {"on_each_member's_sign": {"agree": 2, "disagree": 0}, "on_each_pair's_order": {"agree": 1, "disagree": 0}, "mean_difference": 0.455, "mean_absolute_difference_as_percent_of_the_mean_size": 5.8, "mean_absolute_difference_in_changes_between_members_as_percent_of_their_mean_size": 10.6}, "r²SCAN-D4 against ωB97M-V": {"on_each_member's_sign": {"agree": 2, "disagree": 0}, "on_each_pair's_order": {"agree": 1, "disagree": 0}, "mean_difference": 1.34, "mean_absolute_difference_as_percent_of_the_mean_size": 17.2, "mean_absolute_difference_in_changes_between_members_as_percent_of_their_mean_size": 15.3}, "B2GP-PLYP-D3(BJ) against ωB97M-V": {"on_each_member's_sign": {"agree": 2, "disagree": 0}, "on_each_pair's_order": {"agree": 1, "disagree": 0}, "mean_difference": 0.865, "mean_absolute_difference_as_percent_of_the_mean_size": 11.0, "mean_absolute_difference_in_changes_between_members_as_percent_of_their_mean_size": 24.7}, "CCSD(T) against ωB97M-V": {"on_each_member's_sign": {"agree": 2, "disagree": 0}, "on_each_pair's_order": {"agree": 1, "disagree": 0}, "mean_difference": 0.54, "mean_absolute_difference_as_percent_of_the_mean_size": 6.9, "mean_absolute_difference_in_changes_between_members_as_percent_of_their_mean_size": 14.1}}}, {"quantity": "the threshold at 0 K of dissociative attachment, with the electron on what remains, in eV", "methods_and_checks": ["A threshold is the least energy that an electron has to bring for the parts at rest, with no barrier or resonance calculated, and a negative one means that the step gives out energy. Single points in PySCF, in a triple-zeta basis with diffuse functions (quadruple zeta for CCSD(T)), on ωB97X-D3(BJ) structures, with a shared spin–orbit shift and, unless the value is vertical, zero-point energy. A member may never have been made. Each ion has the lowest form that any start reached. Other isomers weren't searched for, and may lie lower. Thresholds of attachment aren't checked against measurements."], "members": [{"member": "e⁻ + Fe(CO)3 → Fe(CO)2⁻ + CO", "note": "The methods disagree on the spin of Fe(CO)2⁻: the quartet is lower in r²SCAN-D4, by up to 0.31 eV. The relaxed Fe(CO)2⁻ is taken as the doublet in every method. In the reference determinant of CCSD(T), Fe(CO)3 is a mixture of spins (⟨S²⟩ is 2.20, against 2.00 for a pure triplet), which makes CCSD(T) and B2GP-PLYP-D3(BJ) less sure. Its own record has more doubts.", "ωB97M-V": 0.26, "PBE0-D3(BJ)": 0.47, "r²SCAN-D4": 0.96, "B2GP-PLYP-D3(BJ)": 1.19, "CCSD(T)": 0.52}, {"member": "e⁻ + FeBr(CO)3 → FeBr(CO)2⁻ + CO", "note": "The methods disagree on the spin of FeBr(CO)3: the quartet is lower in ωB97M-V, by up to 0.05 eV. The relaxed FeBr(CO)3 is taken as the doublet in every method. The double hybrid lies 0.76 eV outside the other functionals' range for this value. Either side may be wrong, as where one determinant describes a species badly. Its own record has more doubts.", "ωB97M-V": -1.32, "PBE0-D3(BJ)": -1.29, "r²SCAN-D4": -1.24, "B2GP-PLYP-D3(BJ)": -0.48, "CCSD(T)": -1.24}], "agreement": {"margin": 0.05, "all methods": {"on_each_member's_sign": {"agree": 2, "disagree": 0}, "on_each_pair's_order": {"agree": 1, "disagree": 0}}, "PBE0-D3(BJ) against ωB97M-V": {"on_each_member's_sign": {"agree": 2, "disagree": 0}, "on_each_pair's_order": {"agree": 1, "disagree": 0}, "mean_difference": 0.12, "mean_absolute_difference_as_percent_of_the_mean_size": 15.2, "mean_absolute_difference_in_changes_between_members_as_percent_of_their_mean_size": 11.4}, "r²SCAN-D4 against ωB97M-V": {"on_each_member's_sign": {"agree": 2, "disagree": 0}, "on_each_pair's_order": {"agree": 1, "disagree": 0}, "mean_difference": 0.39, "mean_absolute_difference_as_percent_of_the_mean_size": 49.4, "mean_absolute_difference_in_changes_between_members_as_percent_of_their_mean_size": 39.2}, "B2GP-PLYP-D3(BJ) against ωB97M-V": {"on_each_member's_sign": {"agree": 2, "disagree": 0}, "on_each_pair's_order": {"agree": 1, "disagree": 0}, "mean_difference": 0.885, "mean_absolute_difference_as_percent_of_the_mean_size": 112.0, "mean_absolute_difference_in_changes_between_members_as_percent_of_their_mean_size": 5.7}, "CCSD(T) against ωB97M-V": {"on_each_member's_sign": {"agree": 2, "disagree": 0}, "on_each_pair's_order": {"agree": 1, "disagree": 0}, "mean_difference": 0.17, "mean_absolute_difference_as_percent_of_the_mean_size": 21.5, "mean_absolute_difference_in_changes_between_members_as_percent_of_their_mean_size": 11.4}}}]}